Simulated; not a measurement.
{"formula": "Ti3AlC2", "space_group": "P6_3/mmc", "property": "the optical frequencies, with the atoms that move in each", "method": {"name": "lattice dynamics at Γ, starting from the crystal as relaxed in revTPSS", "program": "VASP 6.6.1", "run_in": "revTPSS", "as_run": ["VASP calculated the vibrations at Γ from displacements in revTPSS, for the relaxed crystal."], "in_general": "The harmonic frequencies at the zone centre of the primitive cell are calculated in the ground state's own method and magnetic order, for a metal or an insulator. They leave out the longitudinal shift, anharmonicity and the rest of the zone, so they can't show that a crystal is stable. Against 15 or more crystals' measurements, r²SCAN's and HSE06's highest frequency was typically 2 or 3% off, more if soft. Our DFT code gives the force constants, or VASP the forces on displaced atoms, from which our own scripts take them. The scripts impose the crystal's symmetry and the acoustic sum rule, and find the modes."}, "notes": ["VASP calculated the vibrations at Γ from displacements in revTPSS, for the relaxed crystal."], "values": {"lowest_optical_vibration_at_Γ_in_cm⁻¹": 77, "highest_vibration_at_Γ_without_the_longitudinal_shift_in_cm⁻¹": 671}, "structure": {"cell": {"a": 3.063, "c": 18.568}, "sites": [["Ti", "2a", 0, 0, 0], ["Ti", "4f", "1/3", "2/3", 0.1273], ["Al", "2b", 0, 0, 0.25], ["C", "4f", "1/3", "2/3", 0.5693]], "relaxed_in": "revTPSS", "starting_structure": "a calculated one from the Materials Project"}, "notes_on_the_results": {"notes": ["Optical vibrations at Γ in cm⁻¹, each with the element that has the largest share of its kinetic energy: 77 (×2, 86% Ti), 119 (87% Ti), 129 (×2, 65% Al), 170 (×2, 84% Al), 189 (×2, 92% Ti), 198 (51% Ti), 206 (×2, 59% Ti), 274 (93% Ti), 289 (×2, 100% Ti), 289 (×2, 98% Ti), 290 (76% Al), 345 (55% Al), 400 (98% Ti), 414 (87% Ti), 557 (84% C), 567 (84% C), 637 (×2, 92% C), 638 (×2, 92% C), 641 (×2, 85% C), 642 (×2, 85% C), 667 (93% C), 671 (93% C).", "Each element's frequency in cm⁻¹, if one of its atoms moved in every primitive cell, all in step, with the other atoms held, as a root mean square over sites and directions: Ti 287, Al 211 and C 598. That leaves out the forces between an atom and its own copies, the nearest 3.1 Å away, so an atom that moved alone could be far faster. The root mean square of all the frequencies at Γ, with the three acoustic ones as zero, is 410 cm⁻¹."]}, "run_times": {"this_calculation": ["VASP, revTPSS forces in one displaced cell for Γ phonons, 10 runs (12 atoms, 768 k-points): 7.8 to 21 min each on 16 vCPUs, summing to 2.6 h."]}}